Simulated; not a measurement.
{"formula": "LaNi3Pt2", "space_group": "P6/mmm", "property": "Bader charges", "method": {"name": "r²SCAN, with Bader's analysis of the density", "program": "our DFT code", "known_error": "In our tests on over 100 crystals, our DFT code's and VASP's mean charges of an element differed by 0.01 e in the median, and by about 0.3 e at most, in perchlorates, where our DFT code's match a calculation with all the electrons."}, "notes": ["A Bader charge is not an oxidation state: in a salt it's usually smaller, and in an alloy it also counts how the atoms share the space.", "Our own script averages the atoms' charges, and gives any maximum of the density on a bond between two like atoms of a non-metal or metalloid to those atoms.", "Electrons between the atoms, as in an electride, count as an atom's unless the density has a maximum there.", "The values leave out spin–orbit coupling.", "The remaining notes are on the crystal's structure and ground state.", "r²SCAN can give a metal moments that are too large, or that the real one lacks, and can choose the wrong order."], "values": {"mean_charges_e": {"La": 1.62, "Ni": 0.02, "Pt": -0.83}, "mean_basin_volumes_Å3": {"La": 19.6, "Ni": 13.3, "Pt": 18.8}}, "structure": {"cell": {"a": 5.195, "c": 4.159}, "sites": [["La", "1a", 0, 0, 0], ["Ni", "3g", 0.5, 0, 0.5], ["Pt", "2c", "1/3", "2/3", 0]], "relaxed_in": "r²SCAN", "starting_structure": "a calculated one from the Open Quantum Materials Database"}, "ground_state": {"method": "r²SCAN", "program": "our DFT code", "energy_above_hull_meV_per_atom": 92, "magnetic_order": "ferromagnetic"}, "notes_on_the_results": {"notes": ["The remaining notes are on the crystal's structure and ground state.", "The crystal lies 92 meV per atom above another structure of this formula, one built by analogy with a form of LaNi₃Rh₂, in space group Cmmm."]}, "run_times": {"this_property": ["Our DFT code, r²SCAN single point with Bader charges (6 atoms, 1,200 k-points, spin-polarised): 2.2 min on 4 vCPUs (Intel Xeon)."]}}